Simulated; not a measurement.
{"formula": "Al17O21N3", "space_group": "P1", "property": "point defect", "of": {"defect": "S on N's site", "site": ["N", "1a", 0.4823, 0.2355, 0.5063]}, "method": {"name": "DD-RSH-CAM supercell at one k-point, with the atoms held where r²SCAN left them after a search in PBEsol, and corrected for its size", "program": "VASP 6.6.1, with our DFT code for the band gap and the permittivities, and pydefect 0.10.1 for the correction", "known_error": "Seventeen donors' levels were 0.19 eV from measured ones on average, but the six deeper than 0.1 eV were 0.4 off and the worst 1.7."}, "notes": ["VASP then ran DD-RSH-CAM on four of the defect's structures and on the perfect cell, with the atoms held. Those are the states that were stable in r²SCAN or might become so, and the hybrid hasn't tested any other charge. The valence-band top is the perfect cell's highest level, moved by r²SCAN's step from its k-point to the true top, and the gap of 7.5 eV is DD-RSH-CAM's by our DFT code. DD-RSH-CAM's share of exact exchange falls from 100% at short range to 32% at long range, which is the inverse of the crystal's electronic permittivity, and is half way between at 0.3 Å.", "The remaining notes are on the crystal's structure and ground state.", "The gap in r²SCAN is typically 20 to 30% too narrow, by our tests."], "caution": "Some of these results are doubtful; see the notes after them.", "structure": {"cell": {"a": 5.656, "b": 7.923, "c": 9.643, "alpha": 66.24, "beta": 73, "gamma": 89.6}, "sites": [["Al", "1a", 0, 0, 0], ["Al", "1a", 0.0035, 0.9971, 0.5058], ["Al", "1a", 0.0824, 0.7012, 0.8335], ["Al", "1a", 0.1705, 0.1707, 0.6706], ["Al", "1a", 0.1809, 0.6571, 0.1637], ["Al", "1a", 0.2632, 0.6252, 0.5082], ["Al", "1a", 0.3358, 0.3366, 0.8489], ["Al", "1a", 0.3517, 0.3309, 0.3306], ["Al", "1a", 0.419, 0.0327, 0.1677], ["Al", "1a", 0.5026, 0.9963, 0.5072], ["Al", "1a", 0.5951, 0.9652, 0.8413], ["Al", "1a", 0.6521, 0.6619, 0.6833], ["Al", "1a", 0.6692, 0.6589, 0.1627], ["Al", "1a", 0.744, 0.3687, 0.505], ["Al", "1a", 0.8243, 0.3295, 0.8465], ["Al", "1a", 0.8287, 0.8228, 0.3447], ["Al", "1a", 0.9233, 0.294, 0.1779], ["O", "1a", 0.0096, 0.2475, 0.0021], ["O", "1a", 0.0145, 0.2391, 0.5029], ["O", "1a", 0.1456, 0.904, 0.1723], ["O", "1a", 0.1682, 0.4164, 0.1891], ["O", "1a", 0.1678, 0.4046, 0.6833], ["O", "1a", 0.1694, 0.9242, 0.6612], ["O", "1a", 0.3206, 0.089, 0.843], ["O", "1a", 0.3272, 0.0814, 0.3427], ["O", "1a", 0.338, 0.5754, 0.8327], ["O", "1a", 0.3429, 0.5828, 0.3256], ["O", "1a", 0.4944, 0.7577, 0.0202], ["O", "1a", 0.504, 0.2407, 0.9958], ["O", "1a", 0.6619, 0.4175, 0.6837], ["O", "1a", 0.6679, 0.4205, 0.1813], ["O", "1a", 0.6804, 0.9111, 0.6662], ["O", "1a", 0.6897, 0.9046, 0.1726], ["O", "1a", 0.8415, 0.0676, 0.3468], ["O", "1a", 0.8399, 0.5764, 0.8219], ["O", "1a", 0.8477, 0.5951, 0.326], ["O", "1a", 0.9982, 0.7589, 0.5003], ["O", "1a", 1.0001, 0.7455, 0.0138], ["N", "1a", 0.4823, 0.2355, 0.5063], ["N", "1a", 0.5239, 0.7585, 0.506], ["N", "1a", 0.8615, 0.0944, 0.8359]], "relaxed_in": "r²SCAN", "starting_structure": "a calculated one from the Materials Project"}, "values": {"stable_charges": null, "transition_levels": null}, "ground_state": {"method": "r²SCAN", "program": "our DFT code", "energy_above_hull_meV_per_atom": 52, "magnetic_order": "none"}, "notes_on_the_results": {"notes": ["Charges from +1 to −1 were calculated, in a supercell of 82 atoms whose images lie 9.6 Å apart. There, at one mean-value k-point, away from Γ, VASP relaxed 13 defect structures with PBEsol, and then, with r²SCAN, the best at each charge that the defect held. A relaxation stops, often at its first step in the second functional, once it is predicted to gain under 4 meV more in the first or 8 meV in the second, and that gain is counted. One that runs out of steps may have up to 50 meV left. The size correction (after Kumagai and Oba) uses a static permittivity of 8.9 to 9.5 by axis. Of three sites it is on the one that is lowest at a charge of +1, by 0.26 and 0.26 eV in PBEsol. Its other charges were started only there, and on another site its levels may differ.", "Its levels in DD-RSH-CAM aren't settled, since not every run finished soundly.", "Counting from the valence-band top, the study from r²SCAN's energies, in HSE06's gap of 5.9 eV, has (+1/0) at 3.97 eV. That puts (+1/0) 1.90 eV below HSE06's conduction-band bottom. That study's energy at a charge of 0 isn't plain r²SCAN's, whose self-interaction tends to spread a carrier. The trapped electron's energy is taken from its orbital, as calculated in the same structure without that carrier. Not all of that study's levels are settled.", "These further numbers aren't settled. By DD-RSH-CAM's own states, at +1 and 0, (+1/0) lies 1.76 eV below the conduction-band bottom."]}, "run_times": {"this_property": ["Our DFT code, r²SCAN DFPT permittivity and Born charges with their ground state (41 atoms, 36 k-points, further k-points of its own for the field's response): 34 s on 16 vCPUs (AMD EPYC).", "Our DFT code, RPA@r²SCAN dielectric matrix at one q-point with its ground state (41 atoms, 2 k-points, 1,565 empty bands, 150 eV screening cutoff): 59 s on 16 vCPUs (AMD EPYC).", "Our DFT code, DD-RSH-CAM single point (41 atoms, 16 k-points): 2.7 min on 16 vCPUs (Intel Xeon).", "Our DFT code, DD-RSH-CAM's screened stand-in single point with band energies (41 atoms, 16 k-points, bands at 2 k-points): 3.5 min on 16 vCPUs (AMD EPYC).", "Our DFT code, r²SCAN single point (41 atoms, 36 k-points): 31 s on 4 vCPUs (Intel Xeon 6975P-C).", "Our DFT code, HSE06 single point with band energies (41 atoms, 16 k-points, bands at 2 k-points): 3.2 min on 16 vCPUs (AMD EPYC).", "Our DFT code, r²SCAN single point with band energies (41 atoms, 54 k-points, bands at 4 k-points): 38 s on 4 vCPUs (AMD EPYC 9R45).", "Our DFT code, r²SCAN DFPT Γ-point phonons, permittivity and Born charges with their ground state (41 atoms, 36 k-points, further k-points of its own for the field's response): 2.4 min on 16 vCPUs (AMD EPYC).", "pydefect, finite-size charge corrections, 18 runs: 2 to 3 s each on 4 vCPUs, summing to 46 s.", "Its runs, timed or not, include those on the perfect crystal, and the semilocal search for the defect's structures."]}}